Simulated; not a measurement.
{"formula": "Sr2FeGe2O7", "space_group": "P2_12_12", "property": "effective masses", "method": {"name": "r²SCAN+U without spin–orbit coupling or phonons, as the bare bands' conductivity masses, averaged over each edge's carriers at 300 K", "program": "The DFT code and BoltzTraP2 26.3.1"}, "notes": ["A carrier's mass is the harmonic mean over directions.", "The distance to the next band is the least at one k-point, among the states within 0.1 eV of the edge.", "The moments are held in their order, which a real crystal may have lost at 300 K. Another order, even of nearly the same energy, can halve or double a heavy mass.", "Values are capped at 50 mₑ. A heavier mass is only rough, and the interpolation's noise can make it far too light.", "These masses can depend strongly on the U, and with the same U two codes differed by a quarter in one of our tests. Real carriers in such a crystal may hop as small polarons, which are left out.", "Coordinates of k are in the reciprocal axes of the conventional cell.", "The remaining notes are on the crystal's structure and ground state.", "In our tests on oxides, the gap in r²SCAN with a U missed measured ones by 0.5 eV on average, and was about as often too wide as too narrow.", "r²SCAN+U can choose the wrong magnetic order, or give one to a crystal that really has none.", "With a U, an order of the d orbitals can distort a crystal far more than it really does."], "caution": "Some of these results are doubtful; see the notes after them.", "values": {"electron_mass_mₑ": 0.45, "electron_masses_by_direction_mₑ": {"along b": 0.44, "along c": 0.45, "along a": 0.45}, "electron_density_of_states_mass_mₑ": 0.44, "effective_density_of_conduction_states_at_300_K_per_cm3": 7.3e+18, "conduction_bottom_at": "Γ", "distance_to_the_next_conduction_band_of_its_spin_eV": 1.65, "hole_mass_mₑ": "over 50", "hole_masses_by_direction_mₑ": {"along a": 46, "along c": "over 50", "along b": "over 50"}, "hole_density_of_states_mass_mₑ": 19, "effective_density_of_valence_states_at_300_K_per_cm3": 2e+21, "valence_top_at": "zone-boundary point k = (0.5, 0, 0)", "distance_to_the_next_valence_band_of_its_spin_eV": 1.75}, "structure": {"cell": {"a": 8.206, "b": 8.336, "c": 5.297}, "sites": [["Sr", "4c", 0.1658, 0.3342, 0.0073], ["Fe", "2a", 0, 0, 0.5054], ["Ge", "4c", 0.1403, 0.6417, 0.5491], ["O", "2b", 0, 0.5, 0.683], ["O", "4c", 0.0764, 0.815, 0.709], ["O", "4c", 0.1369, 0.6376, 0.2239], ["O", "4c", 0.1803, 0.0867, 0.2942]], "relaxed_in": "r²SCAN+U (U = 2.5 eV on Fe)", "starting_structure": "a guess, made by putting other elements into a known structure and scaling its cell"}, "ground_state": {"method": "r²SCAN+U", "program": "dft", "energy_above_hull_meV_per_atom": 0, "magnetic_order": "antiferromagnetic"}, "notes_on_the_results": {"notes": ["Holes, whose edge lies at the zone-boundary point k = (0.5, 0, 0): 46.4 mₑ along a, 110 along c and 360 along b, with a harmonic mean of 90. Their density-of-states mass, with all bands and valleys, is 18.6 mₑ. At the edge's own wavevector, the next band of its spin lies 1.78 eV lower. Among the states within 0.1 eV of the edge, that vertical distance falls to about 1.75 eV.", "The remaining notes are on the crystal's structure and ground state.", "The crystal's relaxation began in space group P-42_1m with 24 atoms in the primitive cell, and didn't keep that symmetry.", "The lowest calculated mixture of competing phases rests on the fitted energy of Fe, with which that metal's compounds are usually off by 0.1 eV for each of its atoms, and seldom by over 0.3. Alloys and other metal-rich compounds of Fe are left out in r²SCAN+U, and one of them might lower the mixture."], "on_the_method": {"known_error": "We have no test on magnets or on bands as narrow as its holes', whose masses depend strongly on the functional and the U, and whose real carriers often hop as small polarons."}}, "run_times": {"this_property": ["r²SCAN+U single point with band energies, 6 runs (24 atoms, 120 k-points, spin-polarised): from 49 s (bands at 40 k-points) to 3.4 min (bands at 320 k-points) on 16 vCPUs (AMD EPYC), summing to 11 min.", "BoltzTraP2, band interpolation and Boltzmann transport (24 atoms, 4 bands, 283 irreducible k-points): 10 s on 4 vCPUs (AMD EPYC).", "Together these used 2.9 vCPU-hours."]}}